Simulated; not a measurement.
{"formula": "K2RuO4", "space_group": "Pnma", "property": "electric field gradients and quadrupole couplings", "method": {"name": "r²SCAN", "program": "dft", "known_error": "In our tests on 74 crystals, none a known magnet or with a U, 83 quadrupole couplings lay typically 10% from the measured ones, but small ones can be far off, and in four salts with nearly degenerate d orbitals Fe's Mössbauer splittings were mostly 1.6 to 3 times too large."}, "notes": ["The gradients are for atoms at rest. Vzz is the tensor's principal value of largest size. A coupling is the size of eQVzz/h, for the isotope's tabulated quadrupole moment Q (Stone, IAEA, INDC(NDS)-0833, 2021). A site's number counts its element's sites in the structure's order.", "The gradients are those of the magnetic state, whose order, uneven filling of the orbitals or slight distortion can give a site a gradient or an asymmetry that the structure's symmetry forbids. Where it makes a site's atoms differ, the largest is given. An NQR line leaves out the hyperfine field of that order, which would split it.", "The remaining notes are on the crystal's structure and ground state.", "r²SCAN can choose the wrong magnetic order, or give one to a crystal that really has none."], "caution": "The crystal's structure or ground state is in some doubt; see the notes after the results.", "structure": {"cell": {"a": 7.75, "b": 6.07, "c": 10.66}, "sites": [["K", "4c", 0, 0.25, 0.2065], ["K", "4c", 0.1525, 0.25, 0.5677], ["Ru", "4c", 0.2117, 0.25, 0.9202], ["O", "4c", 0.3173, 0.25, 0.069], ["O", "4c", 0.4861, 0.25, 0.5644], ["O", "8d", 0.212, 0.5129, 0.3408]], "relaxed_in": "r²SCAN", "starting_structure": "a calculated one from the Materials Project"}, "values": {"sites": {"K1": {"Vzz_1e21_V_per_m2": -1.93, "asymmetry": 0.58, "Vzz_axis": "at 41° to its shortest bond (to O)", "isotope": "39K", "quadrupole_coupling_size_MHz": 2.81, "highest_NQR_line_MHz": 1.48}, "K2": {"Vzz_1e21_V_per_m2": -1.21, "asymmetry": 0.32, "Vzz_axis": "at 13° to its shortest bond (to O)", "isotope": "39K", "quadrupole_coupling_size_MHz": 1.76, "highest_NQR_line_MHz": 0.898}, "Ru": {"Vzz_1e21_V_per_m2": 0.53, "asymmetry": 0.48, "isotope": "101Ru", "quadrupole_coupling_size_MHz": 5.95, "highest_NQR_line_MHz": 1.71}, "O1": {"Vzz_1e21_V_per_m2": 9.73, "asymmetry": 0.05, "isotope": "17O", "quadrupole_coupling_size_MHz": 6.02, "highest_NQR_line_MHz": 1.81}, "O2": {"Vzz_1e21_V_per_m2": 8.28, "asymmetry": 0.02, "isotope": "17O", "quadrupole_coupling_size_MHz": 5.13, "highest_NQR_line_MHz": 1.54}, "O3": {"Vzz_1e21_V_per_m2": 9.08, "asymmetry": 0.08, "isotope": "17O", "quadrupole_coupling_size_MHz": 5.62, "highest_NQR_line_MHz": 1.68}}}, "ground_state": {"method": "r²SCAN", "program": "dft", "energy_above_hull_meV_per_atom": 33, "magnetic_order": "antiferromagnetic"}, "notes_on_the_results": {"notes": ["The remaining notes are on the crystal's structure and ground state.", "The crystal lies 33 meV per atom above another structure of this formula, one built by analogy with a form of Na₂RuO₄, in space group P2_1/c.", "Without a U, the gap in r²SCAN of a compound with moments on an open d shell can be several times too narrow.", "The ground state leaves out spin–orbit coupling, which is strong on Ru, and can change or remove the moments, and with them the order and any gap."]}, "run_times": {"this_property": ["r²SCAN single point with electric field gradients (56 atoms, 48 k-points, spin-polarised): 54 s on 16 vCPUs (AMD EPYC)."]}}